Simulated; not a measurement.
{"formula": "In3Te2Se", "space_group": "I4/mmm", "property": "lattice thermal conductivity", "of": {"temperature_K": 300}, "method": {"name": "the phonons' Boltzmann equation with three-phonon, four-phonon and isotope scattering but none by electrons, and wave-like tunnelling between branches, on forces from r²SCAN+rVV10", "program": "The DFT code, phono3py 4.13 and FourPhonon 1.3, with our own scripts for the force constants", "known_error": "In our tests near 300 K, some in PBEsol, crystals that were too anharmonic for this method or had imaginary modes came out at 0.3 to 4 times the measured value."}, "notes": ["Te and Se are ordered here on sites with like surroundings, over which a real sample may mix them at random. The conductivity is the ordered model's. Scattering by disorder is left out, so the disordered alloy's may be several times lower, above all where it mixes unlike masses.", "An element's sites are numbered in the order in which the structure lists them.", "The supercells' electrons are smeared by 0.2 eV, which weakens any anomaly that comes from the Fermi surface.", "Wavevectors q are in the reciprocal axes of the conventional cell.", "The values leave out spin–orbit coupling."], "caution": "Some of these results are doubtful; see the notes after them.", "values": {"conductivity_W_per_m_K": null}, "structure": {"cell": {"a": 4.292, "c": 18.31}, "sites": [["In", "2a", 0, 0, 0], ["In", "4e", 0, 0, 0.3425], ["Te", "4e", 0, 0, 0.1672], ["Se", "2b", 0, 0, 0.5]], "relaxed_in": "r²SCAN+rVV10", "starting_structure": "a calculated one from the Alexandria database"}, "ground_state": {"method": "r²SCAN+rVV10", "program": "dft", "energy_above_hull_meV_per_atom": 76, "magnetic_order": "none"}, "notes_on_the_results": {"notes": ["The conductivity isn't settled, since at 300 K the calculated widths of its phonons are on average 14.0% of their frequencies, and we trust this perturbation theory only up to 8%. Without four-phonon scattering, whose calculated rates are unsure once they are so high, the mean width would be 8.9%. The fitted force constants give no imaginary phonon.", "The solution itself came to 0.98 W/(m K), as a mean over directions. That and the figures below may be far off, and count as no values. In our tests, crystals that were too anharmonic mostly came out at 0.4 to 0.9 times their measured conductivities, but CuI at 4 times. The force constants were fitted to the forces in 108 randomly displaced supercells, without the long-range forces of Born charges, which need a gap.", "By direction, the solution came to 1.15 W/(m K) in the plane of a and b, and 0.63 along c.", "In r²SCAN+rVV10 the crystal has no gap, or one of under 0.1 eV. Heat that electrons carry, which is most of a good metal's, is left out, and so is their scattering of phonons. In our test, InAs, InSb and black phosphorus, whose calculated gaps are under 0.1 eV, came within 13% of their measured conductivities. Cu, TiC and θ-TaN came within 15% of the lattice's part in published calculations that have that scattering, but W was 4 times as high. Al was about 2 to 3.5 times as high as published even without it. TiN, HfN, TaC and NbC, which were checked for their high values, were 4 to 9 times as high as published lattice parts.", "The heat capacity is 1.45 MJ/(m³ K). In displacements as large as classical thermal motion's, the cubic forces are 28% of the harmonic ones. The strongest bonds set that figure, which says little of a loosely held atom. Over all the modes, most of which carry little heat, the phonons' widths are on average 14.0% of their frequencies, and would be 8.9% without four-phonon scattering. Four-phonon collisions make 29% of the scattering of those that carry the heat.", "Half of the heat is carried by phonons below 54 cm⁻¹, and nine tenths below 101, in a spectrum that reaches 137. Half is carried by free paths of over 3.5 nm, in modes that hold 3.9% of the heat capacity. Half is carried by phonons that are faster than 1.6 km/s, and half by those that live longer than 2.0 ps. These medians follow whichever modes still carry the heat, so more scattering can raise them.", "By frequency, in steps of 20 cm⁻¹ from zero, the shares of the heat are 26, 15, 14, 23, 12 and 7%, with 3% above 120. By branch, counted from the lowest at each wavevector, the first 6 carry 26, 12, 6, 4, 4 and 8%, and the other 12 together 40%.", "These are the 8 modes with the largest shares of the heat on this mesh of 1,734 wavevectors, each with its number of equivalent wavevectors, its frequency, speed and lifetime, and their joint share: branch 1 at q = (1/17, 0, 0), ×4, 6 cm⁻¹, 1.3 km/s, 200 ps, 3.8%; branch 1 at q = (0, 0, 1/3), ×2, 10 cm⁻¹, 1.6 km/s, 140 ps, 2.9%; branch 2 at q = (0, 0, 1/3), ×2, 10 cm⁻¹, 1.6 km/s, 140 ps, 2.9%; branch 1 at q = (1/17, 1/17, 0), ×4, 8 cm⁻¹, 1.3 km/s, 110 ps, 2.1%; branch 1 at q = (2/17, 1/17, 0), ×8, 13 cm⁻¹, 1.4 km/s, 54 ps, 2.0%; branch 1 at q = (1/17, 1/17, 1/3), ×8, 13 cm⁻¹, 1.5 km/s, 37 ps, 1.8%; branch 3 at q = (1/17, 0, 0), ×4, 15 cm⁻¹, 3.2 km/s, 14 ps, 1.7%; branch 3 at q = (1/17, 0, 1/3), ×8, 25 cm⁻¹, 3.1 km/s, 4.5 ps, 1.1%. The modes nearest Γ also stand for the longer waves that the mesh misses, so their shares, and those of the lowest frequencies, depend on the mesh. The four-phonon rates are sampled at random, so the lifetime and share of a mode that is scattered mostly that way can be far off.", "It would be 45% higher without four-phonon scattering, the same with one isotope of each element, and 1% lower by relaxation times, which treat every collision as resisting the flow. Tunnelling between modes gives 21% of it, or 0.20 W/(m K), which is left out of the shares of the heat above. Our own correction for the longest sound waves, which phono3py's mesh samples poorly, gives 6% of the conductivity. In grains of 100 nm, whose walls scatter every phonon, it is 0.85 W/(m K), or 87% as much. That includes 0.20 W/(m K) of tunnelling, which was calculated again with the walls' scattering added to the modes' widths. Of the heat in those grains, tunnelling aside, half is carried below 62 cm⁻¹ and nine tenths below 106, and the lowest three branches carry 34%. With tunnelling, the conductivity within such a grain is 1.03 W/(m K) along a, 1.03 along b and 0.49 along c. Tunnelling isn't calculated again for the mean values without four-phonon scattering and with one isotope of each element, but is held at 0.20 W/(m K).", "By the fitted force constants, the lowest optical mode at Γ is 35 cm⁻¹, moving the atoms mostly perpendicular to c, with 86% of its kinetic energy on In (76% on In1) and 13% on Te; and the lowest mode of the waves that double the cell, at the zone-boundary point q = (0, 0, 1), is 26 cm⁻¹, moving the atoms mostly perpendicular to c, with 62% of its kinetic energy on In (34% on In1 and 28% on In2), 23% on Te and 15% on Se. Under 40 cm⁻¹ the fit can be off by tens of cm⁻¹, and can hide a weak instability. A mode can be low because its atoms are heavy, so these shares needn't show which atom is held most loosely.", "At 300 K its phonons are strongly damped. Heat then also shifts their frequencies, which is left out, and can change the value by a third or more.", "A separate calculation of its harmonic spectrum, by frozen waves, found no imaginary mode at its own wavevectors.", "The remaining notes are on the crystal's structure and ground state.", "The crystal's relaxation began in space group Cmcm with 12 atoms in the primitive cell, and ended within 0.03 Å of the higher symmetry of space group I4/mmm."]}, "run_times": {"this_property": ["Drawing of randomly displaced supercells: 1 s on 4 vCPUs (Intel Xeon).", "r²SCAN+rVV10 single point, 112 runs: from 14 s (18 atoms, 36 k-points) to 55 s (30 atoms, 4×4×4 k-mesh) on 16 vCPUs, summing to 64 min.", "phono3py and FourPhonon, phonon Boltzmann transport with three-phonon scattering and randomly sampled four-phonon processes, after a fit of force constants to given forces (6 atoms, 1,734 three-phonon q-points): 3.6 min on 16 vCPUs (AMD EPYC).", "Together these used 18 vCPU-hours."]}}